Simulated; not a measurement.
{"formula": "Sr2ScNbO6", "space_group": "C2/m", "property": "band gap under pressure", "method": {"name": "r²SCAN, from cells of slightly less and more volume with the shape and atoms relaxed, at 0 K", "program": "dft", "known_error": "In our tests of r²SCAN on nine mostly stiff crystals without moments, the gap's dE/d ln V was on average 1.0 eV from the measured one and its dE/dP 7 meV per GPa, though a soft crystal's error per GPa can be many times that."}, "notes": ["The remaining notes are on the crystal's structure and ground state.", "In a wide-gap oxide of Ti, V, Nb, Ta, Mo or W, the gap in r²SCAN is typically 0 to 15% below the measured edge of absorption, by our tests."], "caution": "Some of these results are doubtful; see the notes after them.", "structure": {"cell": {"a": 9.852, "b": 5.699, "c": 5.731, "beta": 125.46}, "sites": [["Sr", "4i", 0.2498, 0, 0.7438], ["Sc", "2a", 0, 0, 0], ["Nb", "2d", 0, 0.5, 0.5], ["O", "4i", 0.2569, 0, 0.1907], ["O", "8j", 0.0355, 0.2555, 0.2926]], "relaxed_in": "r²SCAN", "starting_structure": "a calculated one from the Open Quantum Materials Database"}, "values": {"gap_slope_with_pressure_meV_per_GPa": 16.1, "gap_slope_with_log_volume_eV": -2.61, "least_direct_gap_slope_with_log_volume_eV": -2.9, "hydrostatic_bulk_modulus_GPa": 162}, "ground_state": {"method": "r²SCAN", "program": "dft", "energy_above_hull_meV_per_atom": 0, "band_gap_eV": 3.48, "magnetic_order": "none"}, "notes_on_the_results": {"notes": ["With 2% less and more volume (steps of 0.02 in ln V), and the shape and atoms relaxed, the pressure changes by +3.38 and −3.11 GPa, which is a bulk modulus of 162 GPa. Each 1% of volume changes a by 0.33%, b by 0.36% and c by 0.28%, and the angles too.", "The r²SCAN gap changes by +52 meV when squeezed and by −52 meV when stretched, so dE/d ln V is −2.61 eV and dE/dP is 16.1 meV per GPa.", "The least direct gap changes by +58 meV when squeezed and by −58 meV when stretched, so its dE/d ln V is −2.90 eV and its dE/dP is 17.9 meV per GPa.", "Its elastic constants didn't settle whether the structure is mechanically stable, and these results are for it with its symmetry kept."]}, "run_times": {"this_property": ["r²SCAN relaxation in a fixed cell, 7 runs (10 atoms, 300 k-points): from 8 s (1 step) to 16 s (3 steps) on 16 vCPUs (AMD EPYC), summing to 91 s.", "r²SCAN single point with band energies, 3 runs (10 atoms, 4×4×4 k-mesh, bands at 74 k-points): 13 to 14 s each on 4 vCPUs (AMD EPYC), summing to 40 s.", "Together these used 27 vCPU-minutes."]}}